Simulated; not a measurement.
{"formula": "Zn2Pt2O7", "space_group": "Fd-3m", "property": "optical response and colour of a metal", "method": {"name": "r²SCAN", "program": "dft", "known_error": "In our tests on 21 metals, its reflectance near 633 nm missed the measured one by 4 percentage points in the median, but by 19 to 28 in copper, TiN and AuAl₂, and in an earlier test by 38 in VN."}, "notes": ["The spectrum is that of independent particles, without local fields or spin–orbit coupling. The free electrons' damping isn't calculated, but taken as 0.1 eV. The transitions between bands are smeared by 0.1 eV, and their lifetimes, which would smooth peaks and dips, are left out.", "A reflectance is a flat surface's at normal incidence, and the colour is that of its mirror reflection in daylight. They and ε are means over polarisations. The film is free-standing and has that mean ε, and the sunlight is AM1.5G. The sphere is far smaller than the wavelength, and a value for a range is a mean over photon energy. The dip is the lowest clear local minimum from 390 to 750 nm, and its place is only rough.", "These are the figures of the magnetic order that is given, and can change much with that order. The plasma energy and colour can be far off if the moments are false.", "The lowest plasmon is taken as the first energy at which ε₁ rises through zero with an ε₂ under 2, or under 5 if that zero is sharp.", "The remaining notes are on the crystal's structure and ground state.", "Without a U, r²SCAN can turn an insulating oxide or halide with moments into a metal.", "r²SCAN can give a metal moments that are too large, or that the real one lacks, and can choose the wrong order."], "structure": {"origin_choice": 2, "cell": {"a": 9.828}, "sites": [["Zn", "16c", 0, 0, 0], ["Pt", "16d", 0.5, 0.5, 0.5], ["O", "8a", 0.125, 0.125, 0.125], ["O", "48f", 0.4104, 0.125, 0.125]], "relaxed_in": "r²SCAN", "starting_structure": "a calculated one from the Alexandria database"}, "values": {"unscreened_plasma_energy_of_free_electrons_eV": 1.97, "lowest_plasmon_eV": null, "interband_onset_eV": null, "reflectance_percent": {"450 nm": 18, "550 nm": 13, "633 nm": 14, "650 nm": 14}, "permittivity_at_633_nm": {"ε1": 3.2, "ε2": 2.4}, "dip_in_reflectance": {"wavelength_nm": 560, "reflectance_percent": 13}, "interband_ε2": {"0.5 eV": 19, "0.75 eV": 12, "1 eV": 5.0, "1.25 eV": 5.0, "1.5 eV": 3.2, "2 eV": 2.3, "3 eV": 0.51, "5 eV": 8.7}, "colour_CIELAB": {"L*": 43, "a*": 5, "b*": -9, "C*": 11}, "sunlight_absorbed_by_an_opaque_piece_percent": 74, "daylight_through_a_10_nm_film_percent": 82, "absorption_of_a_small_sphere_in_water_um2_per_um3": {"400 to 700 nm": 5.4, "700 to 1350 nm": 16}, "mean_interband_ε2_from_800_to_2500_nm": 7.7}, "ground_state": {"method": "r²SCAN", "program": "dft", "energy_above_hull_meV_per_atom": 126, "magnetic_order": "ferromagnetic"}, "notes_on_the_results": {"notes": ["The mean ε₁ first rises through zero at 1.15 eV, but with an ε₂ of 4.6 that is too damped to count as a plasmon. With such a loss a zero counts only if its width is under a fifth of its energy, and this one's width is 0.58 eV. The mean ε has no plasmon up to 24 eV.", "Up to 8 eV, the mean ε₂ of the transitions between bands has a local peak of 10 at 4.7 eV. It is already over 1 at 0.3 eV, the lowest energy that is looked at, so no onset is given. But it falls under 1 higher up. Counting only energies below 5 eV, it stays there longest from 2.49 eV, and that stretch ends at 3.18 eV.", "Between 0.5 and 5 eV, a small sphere of it in water absorbs with its most prominent peak at 1.04 eV, where its cross-section for each volume is 22 μm² per μm³ and ε is −2.4 + 4.9i. By 5 eV that cross-section has risen further, to 43. The sphere's plasmon needs ε₁ near −3.5 and a small ε₂.", "The remaining notes are on the crystal's structure and ground state.", "Spin–orbit coupling takes the ground state's largest spin moment from 0.29 to 0.18 μB."]}, "run_times": {"this_property": ["r²SCAN single point with independent-particle optics (22 atoms, 7×7×7 k-mesh, 203 bands, k·p interpolation between the k-points, spin-polarised): 44 s on 16 vCPUs (AMD EPYC)."]}}